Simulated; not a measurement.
{"formula": "K3GdI6", "space_group": "C2", "property": "Mössbauer parameters", "of": {"nucleus": "155Gd"}, "method": {"name": "r²SCAN+rVV10", "program": "dft", "known_error": "In our tests its isomer shifts missed 17 measured ones by 0.02 mm/s on average, of a range of 0.7."}, "notes": ["The parameters are for atoms at rest. Velocities are for the γ ray of 86.5 keV. The coupling is eQVzz, for the ground level's tabulated quadrupole moment Q of +1270 mb (Stone, IAEA, INDC(NDS)-0833, 2021).", "The isomer shift is against a source in SmPd₃, from the density at the nucleus by a straight line that is fitted to the measured shifts of 17 sites. Thirteen of those sites are in closely related silicides, and none is in an oxide. In our tests on three metals, Vzz was 0.4 to 1.6 times the measured one.", "Spin–orbit coupling is left out, which can move the gradients at and beside Gd and I. In our tests it moved some heavy elements' by next to nothing, and Bi's in Bi₂Se₃ by over half.", "The gradients are those of the magnetic state, whose order, uneven filling of the orbitals or slight distortion can give a site a gradient or an asymmetry that the structure's symmetry forbids.", "Where the asymmetry is near 1, the signs and Vzz's axis say little.", "The remaining notes are on the crystal's structure and ground state.", "The gap of a halide in r²SCAN+rVV10 is typically 25 to 35% too narrow, by our tests.", "With spin–orbit coupling a gap in r²SCAN+rVV10 is usually too narrow, so it needn't be nearer the real one than the gap without.", "r²SCAN+rVV10 can choose the wrong magnetic order, or give one to a crystal that really has none."], "caution": "The crystal's structure or ground state is in some doubt; see the notes after the results.", "structure": {"cell": {"a": 8.472, "b": 14.386, "c": 8.153, "beta": 111.08}, "sites": [["K", "2a", 0, 0, 0], ["K", "2a", 0, 0.329, 0], ["K", "2b", 0, 0.8458, 0.5], ["Gd", "2a", 0, 0.6628, 0], ["I", "4c", 0.2109, 0.6625, 0.7628], ["I", "4c", 0.2326, 0.8122, 0.2353], ["I", "4c", 0.2315, 0.5147, 0.2396]], "relaxed_in": "r²SCAN+rVV10", "starting_structure": "a calculated one, made by putting other elements into a structure from the Materials Project or the Crystallography Open Database and relaxing it with the learned potential PET-OMat"}, "values": {"sites": {"Gd": {"isomer_shift_mm_per_s": 0.54, "quadrupole_coupling_mm_per_s": 0.67, "Vzz_1e21_V_per_m2": 1.53, "asymmetry": 0.99}}}, "ground_state": {"method": "r²SCAN+rVV10", "program": "dft", "energy_above_hull_meV_per_atom": 40, "magnetic_order": "ferromagnetic", "kind_of_order_is_decided_in_this_method": false}, "notes_on_the_results": {"notes": ["At Gd the asymmetry is so near 1 that the quadrupole coupling and Vzz have no sign.", "No hyperfine field is given, since in our tests at Eu and Gd its contact part was 3 to 8 times the whole measured field.", "The remaining notes are on the crystal's structure and ground state.", "The magnetic order is undecided, since the lowest states are too close to rank with confidence. The spins lie 8.2 Å or more apart and hardly couple, so they would be paramagnetic at all but the lowest temperatures."]}, "run_times": {"this_property": ["r²SCAN+rVV10 single point with electric field gradients (10 atoms, 96 k-points, spin-polarised): 96 s on 16 vCPUs (Intel Xeon)."]}}